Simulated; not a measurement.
{"formula": "MgZn4Se5", "space_group": "P3m1", "property": "refractive index and optical absorption", "method": {"name": "r²SCAN by independent particles, moved to HSE06's gap, without excitons, local fields, phonons or spin–orbit coupling", "program": "dft", "known_error": "In our tests on 54 crystals with direct gaps over 1.2 eV, it missed the refractive index measured below the gap by 3% on average, while Abbe numbers were about a quarter too high, and absorption near the edge was often only half the measured."}, "notes": ["The onsets share the error of HSE06's gap. In our tests on 150 semiconductors to which it gave 1 to 4 eV, HSE06 missed the measured gap by 0.3 eV on average, and was up to about 1 eV too narrow in ionic ones.", "The remaining notes are on the crystal's structure and ground state.", "The gap in r²SCAN is typically 20 to 30% too narrow, by our tests."], "caution": "Some of these results are doubtful; see the notes after them.", "values": {"refractive_index_at_long_wavelengths": 2.38, "electronic_permittivity": 5.64, "refractive_index_at_589_nm": 2.52, "birefringence_at_long_wavelengths": 0.006, "birefringence_at_589_nm": 0.001, "abbe_number": null, "onset_of_direct_absorption_at_1_per_μm_eV": 2.58, "onset_above_band_gap_eV": 0.06, "onset_of_direct_absorption_at_10_per_μm_eV": 3.94, "direct_absorption_at_589_nm_per_μm": 0, "efficiency_of_an_ideal_solar_cell_0.5_μm_thick_by_direct_absorption_percent": 10.8}, "structure": {"cell": {"a": 4.038, "c": 33.209}, "sites": [["Mg", "1a", 0, 0, 0], ["Mg", "1a", 0, 0, 0.2048], ["Zn", "1a", 0, 0, 0.4056], ["Zn", "1a", 0, 0, 0.6024], ["Zn", "1a", 0, 0, 0.7992], ["Zn", "1b", "1/3", "2/3", 0.1023], ["Zn", "1b", "1/3", "2/3", 0.3073], ["Zn", "1b", "1/3", "2/3", 0.504], ["Zn", "1b", "1/3", "2/3", 0.7008], ["Zn", "1b", "1/3", "2/3", 0.8974], ["Se", "1a", 0, 0, 0.127], ["Se", "1a", 0, 0, 0.3315], ["Se", "1a", 0, 0, 0.5283], ["Se", "1a", 0, 0, 0.7251], ["Se", "1a", 0, 0, 0.9222], ["Se", "1b", "1/3", "2/3", 0.0285], ["Se", "1b", "1/3", "2/3", 0.2334], ["Se", "1b", "1/3", "2/3", 0.4299], ["Se", "1b", "1/3", "2/3", 0.6267], ["Se", "1b", "1/3", "2/3", 0.8234]], "relaxed_in": "r²SCAN", "starting_structure": "a calculated one from the Alexandria database"}, "ground_state": {"method": "r²SCAN", "program": "dft", "energy_above_hull_meV_per_atom": 14, "magnetic_order": "none"}, "notes_on_the_results": {"notes": ["Every transition is moved up by 0.52 eV, which makes the least direct gap 2.52 eV, as in HSE06. That is also its band gap.", "The transition across r²SCAN's least direct gap, at Γ, is allowed: its Kane energy 2|p|²/m is 6.4 eV, as a mean over polarisations (9.5 across c and 0.00 along c). That is summed over the 2 transitions within about 0.03 eV of the lowest. Another strong transition lies only 0.13 eV higher, and isn't counted.", "Some polarisation reaches 1 per μm at 2.54 eV, and at 2.66 eV all of them do, a spread of 0.11 eV. By axis, it is first reached at 2.54 eV across c and 2.66 eV along c.", "Up to 10 eV, the mean ε₂, smoothed, has peaks of 10 at 6.1 eV and 10 at 7.4 eV.", "The mean index rises by 0.1786 from 656 to 486 nm, for an Abbe number of 8.5, which doesn't count, since the crystal absorbs at or near those wavelengths.", "Sunlight (AM1.5G) offers 6.0 mA/cm² above the band gap of 2.52 eV, of which a film 500 nm thick on a mirror, with no reflection at its front, absorbs 5.3. With only the radiative loss of a perfect absorber with that gap, a film's efficiency would be 10.8%.", "Spin–orbit coupling, which is left out, narrows the least direct gap by 0.15 eV, and may move the onsets by as much."]}, "run_times": {"this_property": ["HSE06 single point (20 atoms, 36 k-points): 3.9 min on 16 vCPUs (Intel Xeon).", "r²SCAN single point with independent-particle optics, 2 runs (20 atoms, 49 k-points): 34 s (1 k-point for the optics, 34 empty bands) and 11 min (87 empty bands) on 4 vCPUs (AMD EPYC).", "Together these used 1.8 vCPU-hours."]}}